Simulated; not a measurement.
{"film": "amorphous Ga–Zn oxide (Ga:Zn = 1:2)", "defect": "one H in an oxygen vacancy", "series": "Single H atoms in oxygen vacancies in amorphous Ga–Zn oxide (Ga:Zn = 1:2), from site to site", "method": "Plane-wave PAW DFT in our DFT code, at the one k-point (¼, ¼, ¼) and at the film's own fixed lattice. r²SCAN found the structures, with the middle of a smooth cutoff at 330 eV in the searches and then at 540 eV. HSE06, DD-PBE0 and HISS are single points at those structures, at 510 eV. DD-PBE0 has 1/ε∞ = 0.302 of exact exchange, by the film's calculated ε∞, and HISS is a double range-separated hybrid. An even number of electrons was relaxed without spin, and then tested for a lower magnetic state in r²SCAN, but in the hybrids only at saddles with a narrow gap. \"HSE06, relaxed\" is no single point, but has each structure converged again in HSE06. At each charge DFT relaxed starting structures about the site, and for a full shell that stayed there a learned potential proposed more. The lowest form at the site was taken, which needn't be the lowest in the cell. Where hops were searched, it then settled, step by step, into any lower minimum that it reaches with its electrons kept, either over less than 0.2 eV or, if that minimum is no hop away, by a way no higher than its lowest hop. Values are for the settled form unless they say otherwise. Only forms with the H on metal were searched, and a hydroxyl beside trapped electrons may lie lower. Further electrons count as the defect's if a metal within 4.2 Å of the H has a good share of them, so their trap may be a new bond beside it. Some starts at −1 moved metals or an O by 1 to 3 Å to make room for one, and how fast such a form arises is unknown. The learned potential followed up only the first round of those starts, and only where that gave a new or lower form. A formation energy has the Fermi level at the conduction edge, counts O from ½O₂ and H from ½H₂ at rest, and has Kumagai and Oba's correction for a charge's images. A level (q/q′) is the Fermi level at which those charges tie. Levels are counted from the same method's conduction edge in the perfect cell, with its atoms at rest, so a negative one is in the gap and a positive one in the band. That edge is at Γ, from a 2×2×2 mesh. Electrons that spread over more than a quarter of the atoms are the band's, and give no value. Atoms' shares and charges, lengths and harmonic wavenumbers are r²SCAN's. A free energy adds the ideal gas and three modes for each atom that comes or goes, and no other change in the film's vibrations or edges. To see whether the glass itself had relaxed, each full shell's form was undone, with any missing O put back in the best of up to 25 holes. A form one hop away wasn't, and may include such a gain. It's the end of one of the lowest few hops, and others may end lower. In, Ga and Zn count as bonded to O within 2.65, 2.35 and 2.5 Å, and to H within 2.45, 2.2 and 2.25. A bond to O is broken or made if it passes that by 0.15 Å on both sides. Coordinates are in Å from the O, the vacant site, the H or the middle of two H.", "film's_making": "The film is modelled by 7 cubic, periodic and stoichiometric cells of 156 atoms, with no surface and no hydrogen of their own. A learned potential cooled each from a melt, at 30 K/ps from 1,900 to 700 K, at no pressure. Most compositions were cooled more slowly, but those like this one then tend to crystallise. 1 more of this film's cells was dropped for beginning to crystallise. r²SCAN relaxed the cells to zero pressure, though a cube keeps a shear stress of about 1 GPa, and aged them: it put a vacancy (neutral, and +2) or a proton at each O, or a hydride beside each metal atom, relaxed, undid that and relaxed again, and kept any form that was over 0.04 eV lower with no O–O or metal–metal bond. A wider search can still find lower ones. A sputtered or ALD film isn't made so, and its structure may differ.", "known_errors": "At 34 sites r²SCAN's search was repeated with twice the effort and another seed. Of their 60 forms, 49 kept their energy within 0.05 eV. Seven came out lower, by up to 0.4 eV (about 30% of r²SCAN's gap), and four higher, by up to 0.75. Forms in five compositions were relaxed again in cells eight times as large, in r²SCAN at the lower cutoff and with no new search. Some bare vacancies then gave their electrons to the band, and fell by 0.4 to 1.5 eV (30% of r²SCAN's gap or more), so the small cell can hold forms that a film wouldn't. They were all three neutral ones whose filled level lay within 0.3 eV of the conduction edge, three of 13 from there to 0.7, and seven of nine at +1 within 0.6, but none of 13 deeper forms. With electrons kept at the defect, 39 levels moved by 0.05 eV (root mean square; 4% of that gap), and 81 formation energies by 0.06, but 20 others, in which more than five atoms move over 0.5 Å, by 0.18 (15%). At the same structures, 16 r²SCAN levels differed in VASP by 0.04 eV, and 40 formation energies by 0.07 (root mean squares; 3 and 5% of the gap). From each method's conduction edge, 29 levels lay on average 0.57 eV higher in r²SCAN than in the RPA with G₀W₀'s edge, and 0.40 higher in HSE06 (19 and 14% of G₀W₀'s gap). DD-PBE0's and HISS's differed from the RPA's by 2 and 5% of it (root mean squares), though their gaps are 17% wider. Those tests were made before starts that rearrange the film were added at −1. With about twice the starts, that form's energy then stayed within 0.05 eV at 11 of 16 sites, fell at two, by up to 0.7 eV (about half of r²SCAN's gap), and rose at three, by up to 0.5. In cells eight times as large, 20 forms with two electrons trapped beside one H were relaxed again too. Five of the nine whose filled level lay over r²SCAN's conduction edge or within 0.3 eV of it gave them to the band, but none of 11 deeper ones. With their electrons kept, their levels moved by 0.05 eV (root mean square; 3% of r²SCAN's gap). ", "lab_check": "We found no measured thermodynamic level or formation energy of this defect in an amorphous film, so those and their trends with composition are unchecked. In crystalline ZnO, r²SCAN makes H on an O site a shallow donor, as is observed. Five of hydrogen's harmonic wavenumbers in crystalline ZnO and In₂O₃ were 5.3% from measured ones in r²SCAN (root mean square, with the stretches' anharmonicity taken out), which just misses our bar of 5%. This defect's two were 8% low and 5% high. HSE06's gap of amorphous InGaZnO₄ is 21% under measured ones, and DD-PBE0's and HISS's are 8 to 9% over.", "cell": {"atoms": "Ga24 Zn48 O84", "side_Å": 12.56, "film's_density_g/cm³": 5.14}, "site": "cell 1, site 154 (Ga2Zn), an O that was chosen at random, apart from its cell's others", "that_O_in_the_perfect_film": {"its_metals_(and_how_many_O_each_has)": "Ga at 1.86 Å (4 O), Ga at 1.87 Å (4 O), Zn at 2.00 Å (4 O)", "Bader_charge_e": -1.31, "electron's_potential_energy_over_the_mean_at_O_eV": -0.53, "atoms_within_3.5_Å_xyz": "O 0.00 0.00 0.00; Ga 1.52 0.52 0.93; Ga -1.58 0.42 0.92; Zn 0.33 -1.74 -0.93; O 0.88 -2.70 0.66; O -1.57 2.26 1.02; O -1.51 -0.55 2.49; O 1.80 2.35 0.48; O 1.30 0.23 2.70; Zn -0.76 -2.34 1.74; O -3.01 -0.14 -0.09; O 1.88 -1.23 -2.06; O 3.21 0.17 0.19; O -1.53 -2.46 -1.75"}, "cell's_gap_eV": {"r²SCAN": 1.54, "HSE06": 2.8, "DD-PBE0": 4.03, "HISS": 3.71, "HSE06, relaxed": 2.83}, "calculated_static_permittivity_in_the_correction": 10.6, "charges": [{"charge": "+1", "starting_structures": "29", "hydrogen_is": "H on metal", "hydrogen": [{"nearest_O_Å": 2.651, "its_metals": "Ga at 1.55 Å (3 O)", "Bader_charge_e": -0.37}], "from_the_chosen_site_Å": 0.39, "film's_change": {"furthest_move": "Zn by 1.98 Å", "move_over_0.5_Å": "6 Zn, 1 Ga and 3 O", "bonds_broken": "6 Zn–O", "bonds_made": "1 Ga–O and 6 Zn–O"}, "atoms_within_3.5_Å_xyz": "H 0.00 0.00 0.00; Ga 1.27 0.05 0.89; O 1.62 2.01 0.59; O 0.86 -2.29 1.02; O -1.85 1.97 1.16; Ga -2.61 0.33 1.57; O 1.41 -0.29 2.72; O 3.09 -0.06 0.29; Zn -0.09 2.95 1.01; O -1.63 -0.81 2.60; Zn -0.95 -2.49 1.78; O 2.04 -1.60 -1.97; Zn 1.29 -0.15 -3.00; Zn 2.73 1.56 -0.99; O 1.37 1.74 -2.45; O -3.35 -0.41 0.08", "H's_wavenumbers_cm⁻¹": [1896, 748, 527], "formation_energy_eV": {"r²SCAN": 3.5, "HSE06": 3.62, "DD-PBE0": 4.12, "HISS": 4.1, "HSE06, relaxed": 3.64}, "of_which_the_images'_correction_in_r²SCAN_eV": 0.1, "to_add_for_a_free_energy_eV": {"note": "Those two gases can't be in equilibrium together. In H₂, water sets a far lower potential for O, which wasn't calculated."}}, {"charge": "0", "starting_structures": "11, of which 3 gave electrons to the conduction band", "hydrogen_is": "H on metal", "hydrogen": [{"nearest_O_Å": 2.563, "its_metals": "Ga at 1.70 Å (3 O), Zn at 1.74 Å (2 O)", "Bader_charge_e": -0.45}], "trapped_electrons": {"of_the_highest_filled_level": "Ga with 3 O has 27% (and gains 0.52 e), Zn with 2 O has 14% (and gains 0.30 e)", "closest_of_those_metals": "Ga–Zn at 2.55 Å, against 3.16 in the perfect film"}, "from_the_chosen_site_Å": 0.8, "film's_change": {"furthest_move": "Zn by 0.79 Å", "move_over_0.5_Å": "2 Zn", "bonds_broken": "2 Zn–O"}, "trapped_electrons'_Kohn–Sham_level_eV": {"r²SCAN": -0.9, "HSE06": -1.7, "DD-PBE0": -2.83, "HISS": -2.41, "HSE06, relaxed": -1.63}, "formation_energy_eV": {"r²SCAN": 4.92, "HSE06": 4.87, "DD-PBE0": 4.93, "HISS": 5.13, "HSE06, relaxed": 4.86}}, {"charge": "−1", "starting_structures": "60, of which 13 gave electrons to the conduction band, 5 went to another place or bonding and 2 trapped their charge elsewhere in the film", "hydrogen_is": "H on metal", "hydrogen": [{"nearest_O_Å": 2.709, "its_metals": "Ga at 1.68 Å (3 O), Zn at 1.71 Å (3 O)", "Bader_charge_e": -0.46}], "trapped_electrons": {"of_the_highest_filled_level": "Ga with 3 O has 21% (and gains 0.73 e), Zn with 3 O has 21% (and gains 0.47 e)", "closest_of_those_metals": "Ga–Zn at 2.35 Å, against 3.18 in the perfect film"}, "from_the_chosen_site_Å": 0.55, "film's_change": {"furthest_move": "Ga by 1.34 Å", "move_over_0.5_Å": "1 Ga, 3 O and 3 Zn", "bonds_broken": "3 Zn–O", "bonds_made": "1 Zn–O"}, "atoms_within_3.5_Å_xyz": "H 0.00 0.00 0.00; Ga -1.16 0.50 1.11; Zn 1.40 -0.98 -0.17; O -2.70 -0.04 0.24; O -1.06 2.33 1.25; O -0.96 -0.42 2.67; O 1.35 -2.48 1.02; O 3.02 0.09 0.17; Zn -0.36 -2.27 1.98; O 2.29 -1.12 -1.92; Ga -2.62 -1.87 -0.32; O -1.56 -2.47 -1.67; Zn 1.78 0.40 -2.96", "H's_wavenumbers_cm⁻¹": [1665, 812, 579], "trapped_electrons'_Kohn–Sham_level_eV": {"r²SCAN": -0.73, "HSE06": -1.48, "DD-PBE0": -2.56, "HISS": -2.08, "HSE06, relaxed": -1.43}, "formation_energy_eV": {"r²SCAN": 4.44, "HSE06": 4.08, "DD-PBE0": 3.63, "HISS": 3.99, "HSE06, relaxed": 4.07}, "of_which_the_images'_correction_in_r²SCAN_eV": 0.11, "to_add_for_a_free_energy_eV": {"note": "Those two gases can't be in equilibrium together. In H₂, water sets a far lower potential for O, which wasn't calculated."}}], "level_(+1/−1)_from_the_conduction_edge_eV": {"r²SCAN": 0.47, "HSE06": 0.23, "DD-PBE0": -0.24, "HISS": -0.05, "HSE06, relaxed": 0.21}, "stable_charge_at_the_conduction_edge,_before_any_hop": {"r²SCAN": "+1", "HSE06": "+1", "DD-PBE0": "−1", "HISS": "−1", "HSE06, relaxed": "+1"}, "those_methods_agree_on_it": false, "formation_energy_of_this_site's_vacancy_with_no_H,_before_any_settling_elsewhere,_by_charge_eV": {"+2": {"r²SCAN": 4.12, "HSE06": 4.46, "DD-PBE0": 5.49, "HISS": 5.39, "HSE06, relaxed": 4.48}, "0": {"r²SCAN": 3.91, "HSE06": 3.74, "DD-PBE0": 3.81, "HISS": 4.05, "HSE06, relaxed": 3.74}}, "energy_of_filling_it_from_H₂,_for_each_H,_with_electrons_at_the_conduction_edge_eV": {"from charge 0 to +1": {"r²SCAN": -0.41, "HSE06": -0.12, "DD-PBE0": 0.32, "HISS": 0.05, "HSE06, relaxed": -0.1}, "from charge +2 to +1": {"r²SCAN": -0.62, "HSE06": -0.83, "DD-PBE0": -1.37, "HISS": -1.29, "HSE06, relaxed": -0.84}}, "repeats": [{"method": "Exact exchange with RPA correlation in our DFT code, on r²SCAN's orbitals, with a screening cutoff of 200 eV and at the same k-point and structures. The program warns of so coarse a mesh, but in one InGaZnO₄ cell a 2×2×2 one moved a level and two barriers by under 0.01 eV (about 1% of a barrier). The gap and the edge are G₀W₀'s, on r²SCAN, with a 2×2×2 mesh and a screening cutoff of 100 eV, and the images' correction is r²SCAN's.", "cell's_gap_eV": 3.45, "level_(+1/−1)_from_the_conduction_edge_eV": -0.13}], "notes": ["At charge 0, the program warns of unconfirmed_state in HSE06, DD-PBE0, HISS and relaxed HSE06.", "At charge −1, a start in which the vacancy or its H went to another place or bonding lay 0.1 eV lower in the search."], "note_on_the_runs": "A run of rough relaxations has up to four, with the time of all and the steps of the longest.", "run_times": ["rough r²SCAN relaxations of a search, in our DFT code, 57 runs (156 atoms): 140 to 1,986 s each on 4 vCPUs (AMD EPYC, Intel Xeon).", "relaxations with a learned potential, and not DFT, 2 runs (156 atoms): 5 to 7 s each on one shared H100.", "r²SCAN relaxation and single point, in our DFT code, 5 runs (156 atoms): 253 to 784 s each on 8 vCPUs (AMD EPYC, AMD EPYC 9755, Intel Xeon).", "single points in HSE06, DD-PBE0, HISS, with the search for lower states, in our DFT code, 3 runs (156 atoms): 36 to 173 s each on one H100.", "HSE06 relaxation and single point, in our DFT code, 3 runs (156 atoms): 20 to 70 s each on one H100.", "r²SCAN force constants by finite differences, in our DFT code, 3 runs (156 atoms): 285 to 326 s each on 8 vCPUs (AMD EPYC 9755).", "the molecule O₂ in each method, in our DFT code (2 atoms): 43 s on one H200.", "the molecule H₂ in each method, in our DFT code (2 atoms): 42 s on one H200.", "single point with r²SCAN, then GW, in our DFT code (156 atoms): 45 s on one H100.", "single point with r²SCAN, then the RPA, in our DFT code, 2 runs (156 atoms): 76 s each on one H100.", "rough r²SCAN relaxations of a search, in our DFT code (156 atoms): 7 s on one H200.", "r²SCAN relaxation and single point, in our DFT code (156 atoms): 11 s on one H200.", "single points in HSE06, DD-PBE0, HISS, with the search for lower states, in our DFT code (156 atoms): 33 s on one H200.", "HSE06 relaxation and single point, in our DFT code (156 atoms): 18 s on one H200.", "single points in r²SCAN, HSE06, DD-PBE0, HISS, with the search for lower states, in our DFT code (156 atoms): 92 s on one H200.", "single points in HSE06, with the search for lower states, in our DFT code (156 atoms): 30 s on one H200."]}